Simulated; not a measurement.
{"formula": "AgTaF6", "space_group": "R-3", "property": "refractive index and optical absorption", "method": {"name": "r²SCAN by independent particles, moved to HSE06's gap, without excitons, local fields, phonons or spin–orbit coupling", "program": "dft", "known_error": "In our tests on 54 crystals with direct gaps over 1.2 eV, it missed the refractive index measured below the gap by 3% on average, while Abbe numbers were about a quarter too high, and absorption near the edge was often only half the measured."}, "notes": ["The onsets rest on HSE06's gap, which is too narrow in such halides, and leave out excitons, which lower a real edge and so take back part of that error. In our tests on five, that gap lay from 1.5 eV under the measured edge of absorption to 0.3 above it.", "Coordinates of k are in the reciprocal axes of the conventional cell.", "The remaining notes are on the crystal's structure and ground state.", "r²SCAN puts Cu's and Ag's filled d levels too high, so such a compound's gap is typically 1 to 2 eV too narrow, and can close.", "With spin–orbit coupling a gap in r²SCAN is usually too narrow, so it needn't be nearer the real one than the gap without."], "caution": "Some of these results are doubtful; see the notes after them.", "structure": {"cell": {"a": 5.273, "c": 16.139}, "sites": [["Ag", "3a", 0, 0, 0], ["Ta", "3b", 0, 0, 0.5], ["F", "18f", 0.0003, 0.2944, 0.5689]], "relaxed_in": "r²SCAN", "starting_structure": "a calculated one from the Alexandria database"}, "values": {"refractive_index_at_long_wavelengths": 1.54, "electronic_permittivity": 2.36, "refractive_index_at_589_nm": 1.55, "refractive_index_at_589_nm_by_polarisation": {"across c": 1.54, "along c": 1.57}, "birefringence_at_long_wavelengths": 0.019, "birefringence_at_589_nm": 0.021, "abbe_number": 49, "onset_of_direct_absorption_at_1_per_μm_eV": 5.57, "onset_above_band_gap_eV": 0.15, "onset_of_direct_absorption_at_10_per_μm_eV": 5.58, "direct_absorption_at_589_nm_per_μm": 0, "efficiency_of_an_ideal_solar_cell_0.5_μm_thick_by_direct_absorption_percent": 0.0}, "ground_state": {"method": "r²SCAN", "program": "dft", "energy_above_hull_meV_per_atom": 6, "magnetic_order": "none"}, "notes_on_the_results": {"notes": ["Every transition is moved up by 1.56 eV, which makes the least direct gap 5.57 eV, as in HSE06. The band gap in HSE06 is 5.42 eV, and without phonons nothing is absorbed between the two.", "The transition across r²SCAN's least direct gap, at the zone-boundary point k = (0, 0.5, 1), is forbidden or nearly so: its Kane energy 2|p|²/m is under 0.01 eV. No transition at that point up to 3.0 eV higher has a mean Kane energy of 1 eV. But absorption is strong just above that gap, so the transition across the least direct gap doesn't describe the edge.", "Up to 13 eV, the mean ε₂, smoothed by 0.1 eV, has peaks of 2.0 at 5.7 eV, 0.90 at 6.3 eV and 7.2 at 9.4 eV.", "Spin–orbit coupling, which is left out, narrows the least direct gap by 0.21 eV, and may move the onsets by as much.", "The remaining notes are on the crystal's structure and ground state.", "The crystal lies 6 meV per atom above another structure of this formula, a measured one (COD 1509333) in space group P4_2/mcm."]}, "run_times": {"this_property": ["HSE06 single point with band energies (8 atoms, 50 k-points, bands at 4 k-points): 11 s on 16 vCPUs (AMD EPYC).", "r²SCAN single point with independent-particle optics (8 atoms, 162 k-points, 81-point k-mesh for the optics, 70 bands, k·p interpolation between the k-points): 22 s on 4 vCPUs (AMD EPYC).", "r²SCAN single point with independent-particle optics (8 atoms, 162 k-points, 1 k-point for the optics, 21 empty bands): 8 s on 4 vCPUs (AMD EPYC).", "Together these used 4.9 vCPU-minutes."]}}